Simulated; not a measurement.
{"formula": "Rh(Se2O5)(SeO4)", "space_group": "Cc", "property": "magnetic ground state among collinear orders", "method": {"name": "r²SCAN", "program": "dft", "known_error": "On insulators without a U in our tests, it told rightly whether a magnet has a net moment or is an antiferromagnet in 124 of 135, missed measured ordered moments by 0.4 μB on average, and gave an order to 9 of 22 that really have none. Its competing phases and elements may have used any of our builds. Put on one zero, their energies agreed within 0.13 meV per atom in nine of ten, but about one magnetic run in fifty ended in another state."}, "notes": ["The moments are spins alone, and a site's is that within a sphere whose radius is about 0.4 of its atom's shortest bond. That holds only a third to three quarters of a 4d or 5d ion's spin.", "A label such as O2 counts that element's sites, in the structure's order."], "caution": "Some of these results are doubtful; see the notes after them.", "structure": {"cell": {"a": 13.481, "b": 6.633, "c": 9.297, "beta": 119.03}, "sites": [["Rh", "4a", 0, 0.2031, 0], ["Se", "4a", 0.1043, 0.4531, 0.7882], ["Se", "4a", 0.2592, 0.0274, 0.2963], ["Se", "4a", 0.3675, 0.3802, 0.719], ["O", "4a", 0.018, 0.2806, 0.8017], ["O", "4a", 0.0233, 0.4781, 0.0833], ["O", "4a", 0.1427, 0.3647, 0.418], ["O", "4a", 0.1655, 0.1216, 0.1097], ["O", "4a", 0.2116, 0.3357, 0.7927], ["O", "4a", 0.3373, 0.2436, 0.3575], ["O", "4a", 0.3513, 0.1085, 0.732], ["O", "4a", 0.4554, 0.4245, 0.9252], ["O", "4a", 0.4824, 0.3728, 0.6883]], "relaxed_in": "r²SCAN", "starting_structure": "a calculated one from the Alexandria database"}, "values": {"magnetic_order": "ferromagnetic", "kind_of_order_is_decided_in_this_method": true, "net_moment_μB_per_formula_unit": 1.0, "magnetisation_T": 0.064, "site_moments_μB": {"Rh": 0.48, "O2": 0.12, "O8": 0.1}, "list_of_orders": [{"order": "parallel spins", "energy_meV_per_magnetic_atom": 0}, {"order": "spins opposed in none of the Rh–Rh pairs at 5.37 Å and half at 6.09 Å", "energy_meV_per_magnetic_atom": 1.1}, {"order": "spins opposed in all of the Rh–Rh pairs at 5.37 Å and 1/4 at 6.09 Å", "energy_meV_per_magnetic_atom": 2.1}, {"order": "spins opposed in half of the Rh–Rh pairs at 5.37 Å and half at 6.09 Å", "energy_meV_per_magnetic_atom": 2.5}]}, "ground_state": {"method": "r²SCAN", "program": "dft", "energy_above_hull_meV_per_atom": 82}, "notes_on_the_results": {"notes": ["By their coarse meshes of k-points, the list's energies can be several meV off.", "This is the lowest state found from 11 collinear starts. The list's distances and energies, per Rh, are from rougher runs with fewer k-points, on the structure relaxed from parallel spins. With the full k-points, and relaxed only where that promised a gain, the best other state lies 1.1 meV per Rh higher. The list leaves out further states, from +2.6 up.", "Without a U, the gap in r²SCAN of a compound with moments on an open d shell can be several times too narrow.", "The ground state leaves out spin–orbit coupling, which is strong on Rh, and can change or remove the moments, and with them the order and any gap."]}}